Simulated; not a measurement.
{"material": "amorphous SiO₂/largely crystalline HfO₂ with an oxide layer of 75% Lu and 25% Rb", "family": "dipole layers between amorphous silica and largely crystalline hafnia", "design": {"dopant": "Rb", "codopant": "Lu", "share": 75}, "added_cations_1e14_per_cm2": {"Lu": 5.44, "Rb": 1.81}, "method": "Learned potentials made this structure. NEP89 quenched the two films, and PET-MAD relaxed them, and then, with every mass set to 25 u, melted the middle of the stack at 5000 K, held it at 3200 K for 4.5 ps, cooled it to 1400 K in 9 ps and then to 100 K, and relaxed it. r²SCAN at 500 eV (PAW, Γ point, dipole correction) then relaxed it for up to 12 steps, towards 0.12 eV/Å. Atoms tagged 0 stayed where the potentials put them, and those tagged 2 moved as one body. The undoped stacks' and crystalline oxides' values were calculated beforehand in the DFT code, with the same PAW files. A threshold shift is the vacuum step of a blank, which is the same stack with a layer of HfO₂, less this stack's.", "check_against_measurements": "This method missed its check: for six elements, differences between mean shifts were 0.32 V off, where 0.25 was allowed and predicting no change gives 0.44. That supports a large change's direction, and not its size. The other quantities are unchecked. No measured shift was compared for Lu. No measured shift was compared for Rb.", "limits": "There is no silicon channel, gate metal or fixed charge, and the layer was put at the interface by hand. The potentials have no explicit long-range electrostatics. PET-MAD's energies favour large dipoles more than r²SCAN's do, so it probably exaggerates differences between layers. The slab's free faces can set its gap. The melt's height is fixed by an assumed volume for each oxide, which the added thickness mostly repeats.", "note": "This is one small glass. Its step scatters from glass to glass by 0.6 to 1.2 V, depending on the layer, so only the mean of many is a prediction. A state's shares are as the DFT code divides it among the atoms, and another division would give other shares.", "zero_of_the_shifts": "The blank only adds HfO₂ to HfO₂, which should shift nothing, yet its vacuum step lies 0.26 ± 0.05 V from that of the stack with no layer, for an unknown cause. So the zero of these shifts is unsure by about that much, and those from the blank were mostly more negative than the measured ones.", "threshold_shift_of_all_cells_V": {"mean": -0.663, "standard_error": 0.092, "cells": 127, "mean_from_the_stack_with_no_layer": -0.401}, "r2SCAN": {"vacuum_step_hafnia_less_silica_eV": -1.268, "slab_gap_eV": 4.055, "highest_filled_state_shares": {"Si": 0.02, "O": 0.87, "Hf": 0.0, "Rb": 0.0, "Lu": 0.11}, "lowest_empty_state_shares": {"Si": 0.0, "O": 0.4, "Hf": 0.6, "Rb": 0.0, "Lu": 0.0}, "threshold_shift_V": -0.51, "largest_force_left_eV_per_angstrom": 0.087, "dopants": {"Lu": {"effective_coordination_number": 5.15, "oxygen_bond_angstrom": 2.183, "share_of_its_oxygens_on_Si": 0.44, "share_of_its_oxygens_on_Hf": 0.64}, "Rb": {"effective_coordination_number": 7.27, "oxygen_bond_angstrom": 3.115, "share_of_its_oxygens_on_Si": 0.75, "share_of_its_oxygens_on_Hf": 0.25}}, "Si_O_Si_bridges": 42, "oxygens_on_one_Si": 12, "O_O_bonds": 0}, "structure_from_the_learned_potentials": {"cell_angstrom": [10.5, 10.5, 29.0], "elements": "Si O O Si O O O O O O O O O O Si O O O O Si O Si O Si O O O Si O O Si O Si Si O O O O O Si O O Si Si Si Si Si O O O O O O Si Si O O O Si Si Si Si O O O O O O Si Si O O O O O Hf O O Hf Hf O O O Hf Hf O Hf O Hf O O Hf O O O O O O O O O O Hf Hf O Hf O Hf Hf Hf O O Hf O O O O O O O O Hf O O O O O O Hf O O Hf O Hf Hf O Hf O Hf Hf Hf O O O Rb Lu O O Lu O Lu Lu O Rb O O Lu O O O O Lu", "tags": "011000001100101101111111010100100110011011101011111001101100001100000110122221121212221222111222221221211121111121112211121121211222111122212122111111111111111111", "positions_angstrom": [[5.218, 5.362, 7.906], [2.459, 6.294, 10.806], [9.211, 3.882, 9.826], [4.324, 3.213, 6.017], [1.137, 1.319, 5.833], [6.629, 0.207, 6.036], [0.399, 10.289, 7.987], [4.559, 6.758, 7.347], [2.976, 3.714, 9.963], [4.166, 7.704, 13.627], [2.836, 3.386, 5.375], [2.194, 7.564, 6.563], [0.849, 8.371, 9.961], [7.838, 1.337, 8.153], [2.191, 2.491, 9.23], [0.3, 5.854, 9.516], [4.456, 1.588, 6.146], [8.99, 9.565, 9.391], [6.842, 5.996, 11.812], [4.624, 8.54, 14.92], [8.146, 6.265, 9.49], [3.983, 10.236, 9.197], [4.533, 9.871, 10.693], [1.609, 1.864, 15.709], [0.028, 6.51, 5.415], [6.135, 7.998, 15.316], [10.154, 7.907, 7.568], [0.955, 6.845, 10.58], [5.563, 3.87, 5.141], [4.366, 4.037, 7.44], [0.644, 3.867, 13.316], [4.326, 9.26, 6.195], [7.028, 4.199, 5.843], [9.356, 5.307, 9.052], [0.016, 6.855, 11.899], [3.38, 8.829, 8.559], [7.637, 2.713, 6.051], [6.308, 8.016, 10.185], [6.633, 9.321, 12.522], [1.472, 2.885, 6.112], [5.583, 5.562, 9.464], [6.853, 0.16, 10.307], [8.201, 0.5, 9.529], [0.607, 7.782, 6.245], [2.934, 4.752, 11.243], [0.201, 0.11, 6.366], [10.465, 6.889, 13.511], [1.659, 0.343, 15.213], [4.273, 4.751, 12.06], [0.118, 5.28, 14.059], [4.693, 10.152, 14.698], [1.792, 2.91, 7.703], [9.182, 0.542, 6.054], [6.73, 6.439, 10.294], [9.933, 2.75, 10.731], [9.522, 5.233, 7.464], [9.988, 3.174, 12.334], [2.969, 1.031, 9.301], [10.381, 8.952, 8.8], [7.81, 1.194, 6.551], [5.103, 0.162, 6.587], [3.623, 8.076, 7.134], [0.863, 2.293, 10.15], [8.974, 1.46, 10.598], [5.194, 0.178, 8.195], [0.514, 9.245, 5.531], [6.644, 5.122, 7.138], [0.252, 3.848, 5.639], [9.777, 5.136, 5.877], [6.114, 9.4, 11.017], [1.734, 4.287, 12.233], [8.309, 4.967, 5.155], [5.842, 4.62, 14.746], [5.361, 8.438, 22.034], [5.363, 5.719, 21.85], [1.865, 6.973, 23.431], [1.864, 5.72, 21.85], [9.711, 5.207, 17.956], [8.951, 5.892, 19.767], [5.359, 1.718, 23.423], [8.525, 7.652, 18.918], [3.61, 0.425, 23.788], [3.591, 9.711, 20.179], [7.11, 9.556, 22.32], [0.112, 4.311, 22.337], [1.859, 3.193, 22.041], [10.5, 8.349, 18.565], [7.108, 2.865, 23.857], [8.858, 1.718, 23.426], [8.861, 3.196, 22.044], [1.273, 2.883, 14.427], [3.693, 3.195, 18.295], [8.672, 4.08, 15.764], [7.11, 8.12, 23.853], [1.855, 0.47, 21.836], [8.865, 5.724, 21.856], [8.858, 0.471, 21.837], [1.863, 8.44, 22.033], [9.285, 10.195, 17.916], [0.109, 2.865, 23.859], [5.36, 0.467, 21.836], [6.881, 2.192, 15.959], [3.611, 4.308, 22.33], [1.816, 0.383, 19.734], [1.713, 7.141, 18.128], [5.256, 5.678, 19.666], [3.613, 8.121, 23.852], [1.816, 5.785, 19.646], [6.716, 4.22, 16.354], [10.447, 3.304, 18.373], [7.149, 4.939, 20.131], [0.344, 1.765, 19.655], [5.362, 6.972, 23.432], [5.144, 9.843, 17.99], [3.686, 4.325, 20.112], [5.177, 4.569, 17.866], [7.108, 0.423, 23.792], [3.615, 5.676, 23.805], [7.477, 6.211, 16.694], [0.024, 9.757, 20.204], [3.303, 1.683, 19.574], [3.612, 9.556, 22.316], [0.014, 4.432, 20.205], [3.516, 6.801, 19.957], [7.112, 5.677, 23.81], [1.679, 9.696, 18.101], [8.862, 8.443, 22.042], [7.114, 10.347, 20.031], [8.97, 0.662, 19.624], [5.362, 3.192, 22.038], [0.119, 5.677, 23.813], [1.858, 1.718, 23.424], [10.153, 7.818, 16.619], [5.199, 0.496, 19.622], [8.631, 1.103, 16.347], [9.038, 0.345, 14.623], [0.113, 9.558, 22.318], [0.107, 0.423, 23.793], [8.864, 6.975, 23.438], [9.27, 5.948, 16.049], [7.111, 4.31, 22.335], [8.637, 2.256, 18.394], [3.609, 2.866, 23.853], [0.116, 8.121, 23.852], [7.04, 2.69, 12.836], [1.497, 8.857, 15.861], [5.399, 1.956, 18.283], [3.039, 2.228, 16.509], [5.348, 6.009, 13.268], [5.572, 7.292, 18.607], [5.301, 0.785, 16.359], [7.746, 9.152, 14.288], [1.847, 4.155, 18.244], [2.462, 9.927, 12.576], [0.182, 6.992, 20.1], [9.012, 7.232, 14.197], [3.603, 8.276, 18.403], [1.091, 7.855, 14.068], [7.21, 10.138, 16.3], [0.299, 2.099, 16.704], [3.545, 8.287, 16.16], [6.987, 8.29, 17.487]]}, "structure_after_r2SCAN": {"cell_angstrom": [10.5, 10.5, 29.0], "elements": "Si O O Si O O O O O O O O O O Si O O O O Si O Si O Si O O O Si O O Si O Si Si O O O O O Si O O Si Si Si Si Si O O O O O O Si Si O O O Si Si Si Si O O O O O O Si Si O O O O O Hf O O Hf Hf O O O Hf Hf O Hf O Hf O O Hf O O O O O O O O O O Hf Hf O Hf O Hf Hf Hf O O Hf O O O O O O O O Hf O O O O O O Hf O O Hf O Hf Hf O Hf O Hf Hf Hf O O O Rb Lu O O Lu O Lu Lu O Rb O O Lu O O O O Lu", "tags": "011000001100101101111111010100100110011011101011111001101100001100000110122221121212221222111222221221211121111121112211121121211222111122212122111111111111111111", "positions_angstrom": [[5.218, 5.362, 7.906], [2.367, 6.258, 10.855], [9.148, 3.835, 9.746], [4.324, 3.213, 6.017], [1.137, 1.319, 5.833], [6.629, 0.207, 6.036], [0.399, 10.289, 7.987], [4.559, 6.758, 7.347], [2.907, 3.707, 9.963], [3.793, 7.537, 13.404], [2.836, 3.386, 5.375], [2.194, 7.564, 6.563], [0.795, 8.326, 9.986], [7.838, 1.337, 8.153], [2.149, 2.482, 9.227], [0.309, 5.786, 9.446], [4.456, 1.588, 6.146], [8.971, 9.542, 9.366], [6.79, 6.04, 11.798], [4.208, 8.35, 14.721], [8.138, 6.256, 9.492], [3.955, 10.25, 9.171], [4.47, 9.873, 10.666], [1.261, 1.653, 15.562], [0.028, 6.51, 5.415], [5.73, 7.761, 15.09], [10.154, 7.907, 7.568], [0.87, 6.774, 10.559], [5.563, 3.87, 5.141], [4.366, 4.037, 7.44], [0.521, 3.796, 13.25], [4.326, 9.26, 6.195], [7.028, 4.199, 5.843], [9.33, 5.285, 9.04], [-0.214, 6.656, 11.762], [3.38, 8.829, 8.559], [7.637, 2.713, 6.051], [6.257, 8.001, 10.081], [6.422, 9.203, 12.473], [1.472, 2.885, 6.112], [5.576, 5.533, 9.458], [6.824, 0.106, 10.305], [8.161, 0.459, 9.513], [0.607, 7.782, 6.245], [2.871, 4.722, 11.258], [0.201, 0.11, 6.366], [10.164, 6.736, 13.367], [1.297, 0.165, 15.0], [4.258, 4.714, 11.984], [-0.068, 5.175, 13.99], [4.271, 9.957, 14.538], [1.792, 2.91, 7.703], [9.182, 0.542, 6.054], [6.705, 6.436, 10.268], [9.864, 2.712, 10.66], [9.522, 5.233, 7.464], [9.89, 3.152, 12.241], [2.939, 1.033, 9.278], [10.381, 8.952, 8.8], [7.81, 1.194, 6.551], [5.103, 0.162, 6.587], [3.623, 8.076, 7.134], [0.801, 2.253, 10.103], [8.928, 1.41, 10.579], [5.194, 0.178, 8.195], [0.514, 9.245, 5.531], [6.644, 5.122, 7.138], [0.252, 3.848, 5.639], [9.777, 5.136, 5.877], [6.022, 9.35, 10.948], [1.703, 4.205, 12.266], [8.309, 4.967, 5.155], [5.496, 4.42, 14.608], [4.908, 8.144, 21.832], [4.91, 5.425, 21.648], [1.412, 6.68, 23.229], [1.411, 5.426, 21.648], [9.313, 4.973, 17.778], [8.509, 5.634, 19.574], [4.906, 1.424, 23.221], [8.087, 7.398, 18.729], [3.157, 0.131, 23.586], [3.138, 9.422, 19.977], [6.658, 9.262, 22.118], [-0.341, 4.017, 22.135], [1.406, 2.899, 21.839], [10.058, 8.091, 18.381], [6.655, 2.571, 23.655], [8.405, 1.424, 23.223], [8.408, 2.902, 21.842], [1.04, 2.768, 14.365], [3.291, 2.929, 18.14], [8.315, 3.855, 15.573], [6.657, 7.826, 23.651], [1.402, 0.176, 21.634], [8.412, 5.43, 21.654], [8.405, 0.177, 21.634], [1.41, 8.146, 21.831], [8.868, 9.958, 17.742], [-0.344, 2.571, 23.657], [4.907, 0.173, 21.633], [6.491, 1.975, 15.783], [3.158, 4.014, 22.128], [1.375, 0.12, 19.542], [1.257, 6.879, 17.928], [4.821, 5.404, 19.471], [3.16, 7.828, 23.65], [1.361, 5.523, 19.441], [6.345, 3.999, 16.202], [10.035, 3.054, 18.187], [6.711, 4.67, 19.926], [-0.088, 1.504, 19.459], [4.909, 6.678, 23.23], [4.712, 9.58, 17.782], [3.269, 4.039, 19.931], [4.768, 4.301, 17.682], [6.655, 0.13, 23.59], [3.162, 5.383, 23.602], [7.099, 5.99, 16.498], [-0.418, 9.491, 20.009], [2.871, 1.397, 19.38], [3.159, 9.262, 22.114], [-0.437, 4.162, 20.013], [3.069, 6.51, 19.751], [6.659, 5.383, 23.608], [1.241, 9.449, 17.901], [8.409, 8.149, 21.84], [6.678, 10.06, 19.827], [8.536, 0.412, 19.437], [4.909, 2.898, 21.836], [-0.334, 5.384, 23.611], [1.405, 1.424, 23.222], [9.713, 7.627, 16.415], [4.76, 0.207, 19.428], [8.234, 0.89, 16.203], [8.73, 0.132, 14.506], [-0.34, 9.264, 22.116], [-0.346, 0.129, 23.591], [8.411, 6.681, 23.236], [8.901, 5.722, 15.865], [6.658, 4.016, 22.133], [8.216, 2.013, 18.196], [3.156, 2.572, 23.651], [-0.337, 7.827, 23.65], [6.851, 2.555, 12.724], [1.091, 8.707, 15.701], [5.003, 1.694, 18.146], [2.689, 1.955, 16.371], [5.261, 6.012, 13.245], [5.142, 7.02, 18.416], [4.9, 0.576, 16.185], [7.491, 8.929, 14.206], [1.431, 3.885, 18.065], [2.214, 9.873, 12.399], [-0.264, 6.73, 19.916], [8.674, 6.98, 14.01], [3.168, 8.001, 18.205], [0.706, 7.813, 13.868], [6.815, 9.916, 16.126], [-0.067, 1.853, 16.537], [3.134, 8.051, 15.955], [6.551, 8.043, 17.308]]}, "run_times": ["melt and quench of 2 cells with the learned potential PET-MAD, 64 runs (162 atoms): 2,003 to 5,338 s each on 4 vCPUs (AMD EPYC, Intel Xeon).", "r²SCAN relaxation, 128 runs (162 atoms): 145 to 901 s each on 16 vCPUs (AMD EPYC, Intel Xeon).", "HSE06 single point, 4 runs (162 atoms): 586 to 920 s each on 16 vCPUs (AMD EPYC, Intel Xeon)."]}